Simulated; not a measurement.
{"formula": "Hg5I2", "space_group": "C2/m", "property": "Bader charges", "method": {"name": "r²SCAN+rVV10, with Bader's analysis of the density", "program": "our DFT code", "known_error": "In our tests on over 100 crystals, our DFT code's and VASP's mean charges of an element differed by 0.01 e in the median, and by about 0.3 e at most, in perchlorates, where our DFT code's match a calculation with all the electrons."}, "notes": ["Sites are numbered by element in the order of the structure's list, and are given only where an element's atoms differ by 0.05 e or more.", "A Bader charge is not an oxidation state: in a salt it's usually smaller, and in an alloy it also counts how the atoms share the space.", "Our own script averages the atoms' charges, and gives any maximum of the density on a bond between two like atoms of a non-metal or metalloid to those atoms.", "The values leave out spin–orbit coupling.", "The remaining notes are on the crystal's structure and ground state.", "Without spin–orbit coupling, a narrow gap in r²SCAN+rVV10 of a compound of Sb, Te, Hg or Tl can be too wide as well as too narrow.", "With spin–orbit coupling a gap in r²SCAN+rVV10 is usually too narrow, so it needn't be nearer the real one than the gap without."], "values": {"mean_charges_e": {"Hg": 0.12, "I": -0.3}, "charges_of_unlike_sites_e": {"Hg1": 0.03, "Hg2": 0.03, "Hg3": 0.26}, "mean_basin_volumes_Å3": {"Hg": 28.0, "I": 39.3}}, "structure": {"cell": {"a": 11.493, "b": 6.673, "c": 6.926, "beta": 124.67}, "sites": [["Hg", "2a", 0, 0, 0], ["Hg", "4e", 0.25, 0.25, 0], ["Hg", "4i", 0.1267, 0, 0.5396], ["I", "4i", 0.3929, 0, 0.628]], "relaxed_in": "r²SCAN+rVV10", "starting_structure": "a calculated one from the Alexandria database"}, "ground_state": {"method": "r²SCAN+rVV10", "program": "our DFT code", "energy_above_hull_meV_per_atom": 17, "magnetic_order": "none"}, "run_times": {"this_property": ["Our DFT code, r²SCAN+rVV10 single point with Bader charges (7 atoms, 192 k-points): 39 s on 4 vCPUs (Intel Xeon)."]}}